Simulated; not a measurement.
{"defect": "La in place of Hf", "place": "2.7 Å from the electrode's outer plane at interface 1", "stack": "monoclinic HfO₂(010) between W(110) electrodes with 5.6 more O per nm²", "series": ["La in place of the oxide's cation, in a stack of monoclinic HfO₂(010) between W(110) electrodes with 5.6 more O per nm², by its depth", "Impurities in place of the oxide's cation at interface 1, in a stack of monoclinic HfO₂(010) between W(110) electrodes with 5.6 more O per nm², by the element", "La in place of the oxide's cation at the interface, for monoclinic HfO₂ between electrodes, by the electrode"], "model": "The clean cell has 255 atoms and an area of 107 Å², with sides of 10.6 and 10.2 Å. It repeats the electrode and the oxide with no vacuum, so it's a shorted capacitor with two interfaces, whose outer planes of metal are 21.5 Å apart. The electrode is 5 atomic planes of bcc W(110). It's strained by +1.9% and −1.6% in the plane, to fit the oxide, which has r²SCAN's lattice. The oxide has 6 O atoms beyond its formula for each interface. From interface 1 to 2, its planes of 8 cations have 14, 16, 16, 16, 16, 16, 16 and 14 O atoms before, between and after them. The learned potential PET-MAD annealed its faces from 2200 K, with springs that kept the electrode whole and the layers from mixing. r²SCAN took the lowest of 3 such stacks, tried 28 local disturbances on it (none of the last round lowered it by over 0.06 eV), and relaxed its atoms and period. It is one model, and a real interface has many structures.", "method": "Plane-wave PAW DFT, with waves that fade out about a cutoff of 510 eV and end at 561, a shifted 2×2×1 k-mesh and 0.2 eV of Gaussian smearing, extrapolated to none. The meta-GGA r²SCAN relaxed all the atoms. The screened hybrid HSE06, the meta-GGA LAK and the GGA PBEsol are single points on its structures. Each functional's last run had a search for lower electronic states, and a free spin unless a note says otherwise. A hybrid gives the oxide the widest gap of these, and is the least suited to the metal. The learned potential PET-MAD relaxed 14 starts at this site. r²SCAN relaxed 4 of the resulting forms. Before r²SCAN's lowest form was chosen, another learned potential relaxed 64 distortions of the best so far, and r²SCAN relaxed 3 of the new forms that it gave. The lattice is the clean stack's. Every formation energy includes r²SCAN's step to a 4×4×1 mesh, which is −0.02 eV. The oxide's band edges are its bulk's in the same functional, lined up by the potential at its inner atoms. The cell is neutral, so any charge on the defect comes from the electrodes, whose Fermi level sets it. Every value is for this cell's 9.4 × 10¹³ defects per cm², with no correction to a lone defect. Inside the oxide that density favours smaller charges, lowers a positive defect's levels and raises a negative one's. No value has vibrations or temperature.", "known_errors": "Against 10 measured barriers for electrons, in stacks with stoichiometric interfaces, HSE06 was 1.34 eV off on average (42% of their size), mostly too low. That failed our check, as it did no better between like cases than predicting no change. Against 8 measured barriers for electrons, in stacks with oxidised interfaces, HSE06 was 0.80 eV off on average (25% of their size), mostly too low. That failed our check, as it did no better between like cases than predicting no change. A defect's shift of the barrier had the measured sign in 9 of 9 cases in HSE06, as a median over sites, though 7 of those medians were under 0.1 eV. No formation energy or size of a shift was checked. Where this model's barriers differ from a real gate's, a defect inside the oxide can take another charge there, and its energy differs by about its charge times that. In r²SCAN, doubling the cell's area (at one k-point) lowered the formation energies of charged defects inside the oxide by 0.07 to 0.21 eV in HfO₂ (four cases, averaging 3.5% of their mean size) and by 0.4 to 0.5 eV in SiO₂ (three, 23%). It moved two in amorphous Al₂O₃ by −0.1 and +0.7 eV, the second of which had rebuilt the small cell's glass, and two at an interface by up to 0.06 eV. A harder search, from other random starts, agreed within 0.02 eV in 22 of 23 sampled cases, and lowered one O vacancy in a glass by 1.4 eV (23%). Both used only PET-MAD. Further starts from another learned potential lowered 5 of 50 cases by over 0.1 eV, by a median of 0.4 eV (19%) and up to 4.8, and the method says whether this case had those. No search annealed, so a lower form can still be missed, above all in a glass.", "notes": ["The barrier's shift is this form's, and not the defect's in general. In r²SCAN another form, in which no atom has left its site, is 0.08 eV higher, and at this cell's density shifts it by +0.37 eV instead of +0.26."], "conventions": "A formation energy exchanges atoms with double hcp La and hcp Hf. A solid element has its r²SCAN structure and no spin, and a hybrid's energy for a metal is a doubtful zero. Edges and peaks count from the Fermi level, and the near atoms' places from the defect, with z rising through the oxide from interface 1 to 2. The barrier runs from the Fermi level to the oxide's conduction edge. The bands' shift fades towards a far electrode because the two are shorted. The barrier's shift follows that of the bands back to the nearer interface, and a positive one raises the electrode's effective work function. A peak is one in the density of Kohn–Sham states on the oxide's atoms near the defect, between −5 and +2.8 eV, and isn't a charge transition level. An orbital of both spins that lay wholly on those atoms would count as two states.", "the_site_in_the_clean_stack_in_r²SCAN": [{"atom": "Hf85", "bonds_angstrom": ["O 2.00", "O 2.07", "O 2.09", "O 2.10", "O 2.21", "O 2.25"], "bader_charge": 2.57}], "formation_energy_eV": {"HSE06": 0.79, "LAK": 0.96, "r²SCAN": 0.71, "PBEsol": 0.41}, "electron_barrier_of_the_clean_interface_eV": {"HSE06": 1.46, "LAK": 1.19, "r²SCAN": 1.08, "PBEsol": 0.84}, "shift_of_that_barrier_eV": {"HSE06": 0.3, "LAK": 0.27, "r²SCAN": 0.26, "PBEsol": 0.24}, "agreement_of_the_functionals": {"formation_energy": "the same sign in all, with a spread of 0.55 eV, or 77% of its mean size", "shift_of_the_barrier": "the same sign in all, with a spread of 0.06 eV, or 22% of its mean size"}, "relaxed_structure": {"r²SCAN": {"bonds_angstrom": {"La256": {"O93": 2.21, "O97": 2.37, "O83": 2.43, "O100": 2.46, "O247": 2.6, "O81": 2.79}}, "new_bonds_between_host_atoms_angstrom": {"W62–O82": 2.19, "W71–O247": 2.23, "W73–O82": 2.1, "Hf86–O246": 2.33}, "broken_bonds_angstrom": {"W67–O81": 3.15, "W68–O80": 3.26, "W72–O79": 2.95, "W73–O245": 2.98, "O82–Hf90": 3.6}, "largest_move_of_a_host_atom_angstrom": {"within 5 Å": 1.66, "beyond": 0.39}, "near_atoms_angstrom": {"La256": [0.0, 0.0, 0.0], "O93": [0.38, 1.74, 1.3], "O97": [-1.31, -1.16, 1.6], "O83": [-1.95, -1.01, -1.06], "O100": [1.44, -1.07, 1.68], "O247": [1.96, 1.34, -1.06], "O81": [-1.78, 1.89, -1.03], "W63": [-1.64, 0.38, -2.67], "W75": [0.95, 0.99, -2.86], "O82": [-0.09, -2.76, -1.58], "O105": [-2.41, 1.42, 1.85], "Hf88": [1.99, 2.78, 0.46], "W74": [0.8, -1.6, -2.95], "Hf91": [-2.73, -2.3, 0.47], "Hf111": [-0.05, -2.45, 2.66], "O78": [3.38, -1.1, -0.68], "Hf90": [2.67, -2.41, 0.7]}}}, "other_minima_without_the_electronic_search": {"r²SCAN": [{"eV_higher": 0.08, "bonded_to": "eight O"}, {"eV_higher": 0.13, "bonded_to": "eight O"}, {"eV_higher": 0.19, "bonded_to": "eight O"}, {"eV_higher": 0.8, "bonded_to": "eight O"}]}, "electrons": {"HSE06": {"oxide_edges_nearest_the_defect_in_the_clean_stack_eV": {"valence": -4.2, "conduction": 1.48}, "those_edges_as_the_layer_of_defects_shifts_them_eV": {"valence": -3.95, "conduction": 1.73}, "peaks_that_it_adds_in_that_gap": "none found", "bader_electrons_gained_by_the_electrode": -0.37, "bader_charges": {"La256": 2.07, "O93": -1.35, "O97": -1.39, "O83": -1.32, "O100": -1.39, "O247": -1.31, "O81": -1.31}, "their_changes_from_the_clean_stack": {"O93": 0.01, "O97": 0.01, "O83": 0.02, "O100": 0.0, "O247": 0.01, "O81": -0.03}, "spin_on_the_near_atoms_muB": 0.0, "shift_of_the_oxide's_bands_eV_by_distance_from_that_interface": {"5 Å": 0.26, "8 Å": 0.17, "11 Å": 0.1, "14 Å": 0.06, "17 Å": -0.01}}, "LAK": {"oxide_edges_nearest_the_defect_in_the_clean_stack_eV": {"valence": -3.6, "conduction": 1.21}, "those_edges_as_the_layer_of_defects_shifts_them_eV": {"valence": -3.36, "conduction": 1.44}, "peaks_that_it_adds_in_that_gap": "none found", "bader_electrons_gained_by_the_electrode": -0.39, "bader_charges": {"La256": 2.05, "O93": -1.34, "O97": -1.4, "O83": -1.32, "O100": -1.39, "O247": -1.32, "O81": -1.32}, "their_changes_from_the_clean_stack": {"O93": 0.02, "O97": 0.01, "O83": 0.02, "O100": 0.0, "O247": 0.01, "O81": -0.03}, "spin_on_the_near_atoms_muB": 0.0, "shift_of_the_oxide's_bands_eV_by_distance_from_that_interface": {"5 Å": 0.24, "8 Å": 0.16, "11 Å": 0.09, "14 Å": 0.05, "17 Å": -0.01}}, "r²SCAN": {"oxide_edges_nearest_the_defect_in_the_clean_stack_eV": {"valence": -3.49, "conduction": 1.1}, "those_edges_as_the_layer_of_defects_shifts_them_eV": {"valence": -3.26, "conduction": 1.33}, "peaks_that_it_adds_in_that_gap": "none found", "bader_electrons_gained_by_the_electrode": -0.34, "bader_charges": {"La256": 2.02, "O93": -1.32, "O97": -1.37, "O83": -1.29, "O100": -1.37, "O247": -1.29, "O81": -1.29}, "their_changes_from_the_clean_stack": {"O93": 0.02, "O97": 0.01, "O83": 0.02, "O100": 0.0, "O247": 0.01, "O81": -0.03}, "spin_on_the_near_atoms_muB": 0.0, "shift_of_the_oxide's_bands_eV_by_distance_from_that_interface": {"5 Å": 0.23, "8 Å": 0.15, "11 Å": 0.09, "14 Å": 0.05, "17 Å": -0.01}}, "PBEsol": {"oxide_edges_nearest_the_defect_in_the_clean_stack_eV": {"valence": -3.12, "conduction": 0.85}, "those_edges_as_the_layer_of_defects_shifts_them_eV": {"valence": -2.92, "conduction": 1.06}, "peaks_that_it_adds_in_that_gap": "none found", "bader_electrons_gained_by_the_electrode": -0.32, "bader_charges": {"La256": 1.94, "O93": -1.26, "O97": -1.32, "O83": -1.23, "O100": -1.32, "O247": -1.23, "O81": -1.22}, "their_changes_from_the_clean_stack": {"O93": 0.01, "O97": 0.01, "O83": 0.02, "O100": 0.0, "O247": 0.01, "O81": -0.03}, "spin_on_the_near_atoms_muB": 0.0, "shift_of_the_oxide's_bands_eV_by_distance_from_that_interface": {"5 Å": 0.21, "8 Å": 0.14, "11 Å": 0.08, "14 Å": 0.04, "17 Å": -0.01}}}, "run_times": ["search of the defect's forms with the learned potential PET-MAD (255 atoms): 234 s on 16 vCPUs (Intel Xeon).", "relaxation with r²SCAN, 9 runs (255 atoms): 265 to 915 s each on 16 vCPUs (AMD EPYC, Intel Xeon).", "single point with r²SCAN, 4 runs (255 atoms): 250 to 1,263 s each on 32 vCPUs (AMD EPYC, Intel Xeon).", "relaxations with a learned potential, and not DFT (255 atoms): 14 s on one shared H100.", "single point with HSE06, 2 runs (255 atoms): 220 to 307 s each on one H200.", "single point with LAK, 2 runs (255 atoms): 1,233 to 3,298 s each on 32 vCPUs (AMD EPYC, Intel Xeon).", "single point with PBEsol, 2 runs (255 atoms): 559 to 747 s each on 32 vCPUs (AMD EPYC, Intel Xeon)."]}